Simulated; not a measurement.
{"formula": "YbNb2O6", "space_group": "C2/m", "property": "relaxed structure and formation energy", "method": {"name": "r²SCAN", "program": "dft", "known_error": "On oxides and halides in our tests, it missed measured formation enthalpies by 0.07 eV per atom and volumes by 1% on average. Its competing phases and elements may have used any of our builds. Put on one zero, their energies agreed within 0.13 meV per atom in nine of ten, but about one magnetic run in fifty ended in another state."}, "notes": ["A learned potential took the relaxation's first steps, and DFT finished it. No distortion of lower symmetry was looked for, except any that an order of spins or orbitals brings, so the crystal may be unstable against one.", "The values with spin–orbit coupling rest on a further run, with no atom moved and the spins started along c. All the others leave it out.", "The hull is built from a list of measured and predicted phases of these elements, in the same method. Most of those were relaxed by a learned potential and then loosely by DFT, which in a few left the potential's cell as it was.", "In our tests the cohesive energies of 22 transition metals missed by 0.4 eV per atom on average, and a compound carries its elements' errors in proportion.", "A label such as O1 counts that element's sites, in the structure's order.", "The formation energy is relative to fcc Yb, bcc Nb and O₂ molecules.", "r²SCAN binds trivalent Yb too weakly, by about 0.6 eV for each Yb atom beyond its usual error, and divalent YbCl₂ by 0.4, in our tests against measurement.", "r²SCAN can give a metal moments that are too large, or that the real one lacks, and can choose the wrong order."], "caution": "Some of these results are doubtful; see the notes after them.", "values": {"formation_energy_eV_per_atom": -3.11, "energy_above_hull_meV_per_atom": 37, "cohesive_energy_eV_per_atom": 6.66, "band_gap_eV": 0.0, "states_at_fermi_level_per_eV_per_atom": null, "unenhanced_sommerfeld_coefficient_mJ_per_K2_per_mol_of_atoms": null, "density_g_per_cm3": 6.16, "volume_Å3_per_atom": 13.63, "magnetic_order": "ferrimagnetic", "kind_of_order_is_decided_in_this_method": false, "net_moment_μB_per_formula_unit": 0.02, "formation_energy_with_spin_orbit_eV_per_atom": -3.112, "band_gap_with_spin_orbit_eV": 0.0, "states_at_fermi_level_with_spin_orbit_per_eV_per_atom": null, "dimensions_of_bonding": 3, "is_polar": false, "nearest_neighbours_Å": {"Nb–O": 1.84, "Yb–O": 2.3}, "neighbours": {"Yb": "6 O (2 at 2.30 and 4 at 2.37 Å) [YbO₆ octahedron, angles 73 to 107°; 2 more O at 3.18 Å]", "Nb": "6 O at 1.84 to 2.27 Å [NbO₆ octahedron, uneven bonds, angles 74 to 104°]", "O1": "2 Nb at 1.86 and 2.27 Å and 1 Yb at 2.30 Å", "O2": "3 Nb (2 at 1.99 and 1 at 2.22 Å)", "O3": "1 Nb at 1.84 Å and 2 Yb at 2.37 Å"}, "shortest_distances_of_other_pairs_Å": {"Nb–Nb": 3.24, "Yb–Nb": 3.66, "Yb–Yb": 3.81}, "lowest_mixture_of_other_formulas": [{"formula": "YbNbO4", "space_group": "C2/c", "share_of_atoms": 0.667, "formation_energy_eV_per_atom": -3.265, "structure_is_from": "the Materials Project"}, {"formula": "NbO2", "space_group": "I4_1/a", "share_of_atoms": 0.333, "formation_energy_eV_per_atom": -2.793, "structure_is_from": "the Materials Project"}], "energy_above_that_mixture_meV_per_atom": -2}, "structure": {"cell": {"a": 10.037, "b": 3.813, "c": 7.169, "beta": 116.6}, "sites": [["Yb", "2a", 0, 0, 0], ["Nb", "4i", 0.1799, 0, 0.6295], ["O", "4i", 0.019, 0, 0.6913], ["O", "4i", 0.2968, 0, 0.4295], ["O", "4i", 0.3429, 0, 0.887]], "relaxed_in": "r²SCAN", "before_relaxation": {"source": "a calculated one from the Open Quantum Materials Database", "space_group": "C2/m", "cell": {"a": 10.037, "b": 3.83, "c": 7.152, "beta": 116.99}, "sites": [["Yb", "2a", 0, 0, 0], ["Nb", "4i", 0.1818, 0, 0.636], ["O", "4i", 0.0185, 0, 0.6935], ["O", "4i", 0.2966, 0, 0.4277], ["O", "4i", 0.3444, 0, 0.8952]]}}, "notes_on_the_results": {"notes": ["Through its 6 O, Yb shares edges with 2 Yb, and corners with 8 Nb. Through its 6 O, Nb shares edges with 3 Nb, and corners with 4 Yb and 2 Nb (Nb–O–Nb 147°).", "The crystal lies 37 meV per atom above another structure of this formula, one built by analogy with a form of SrNb₂O₆, in space group Pnma. That structure has a formation energy of −3.146 eV per atom and 12.3 Å³ per atom, and is listed with 36 atoms in its primitive cell. On its own mesh of k-points, that structure's gap is zero in r²SCAN (a full calculation may find another magnetic order, and a gap that differs by about 1 eV).", "The magnetic order is undecided, since the lowest states are too close to rank with confidence.", "It has no gap, as the valence and conduction bands overlap, by at least 0.07 eV. r²SCAN puts ytterbium's filled 4f states too high, which often closes a gap, and then makes its magnetic order unreliable. In that functional the crystal's electrons nearly fill whole bands, so the real one may well be a semiconductor.", "Its moment on Yb probably comes from its 4f states lying too high, since divalent Yb has none.", "No value is given for the states at the Fermi level or the Sommerfeld coefficient, since the states vary too steeply with energy there for an average to describe them."]}, "run_times": {"relaxation_and_ground_state": ["r²SCAN single point, 6 runs (9 atoms): from 14 s (240 k-points, light settings) to 40 s (240 k-points, spin-polarised, light settings) on 4 vCPUs (Intel Xeon), summing to 2.5 min.", "r²SCAN single point, 8 runs: from 9 s (9 atoms, 756 k-points) to 33 s (9 atoms, 756 k-points, spin-polarised) on 16 vCPUs (Intel Xeon), summing to 2.6 min.", "r²SCAN relaxation, 2 runs (9 atoms): 8 s (360 k-points, 5 steps) and 27 s (288 k-points, spin-polarised, 8 steps) on 16 vCPUs (Intel Xeon).", "r²SCAN single point with band energies, 2 runs (9 atoms, 756 k-points, spin-polarised): 16 s (bands at 5 k-points) and 42 s (bands at 482 k-points) on 16 vCPUs (Intel Xeon).", "r²SCAN single point with density of states (9 atoms, 180 k-points, 1,440-point k-mesh for the density of states, spin-polarised): 17 s on 16 vCPUs (Intel Xeon).", "r²SCAN+SOC single point with density of states (9 atoms, 180 k-points, 1,440-point k-mesh for the density of states): 43 s on 16 vCPUs (Intel Xeon).", "Together these used 92 vCPU-minutes."]}}